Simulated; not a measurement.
{"formula": "ZnAl10O16", "space_group": "R3m", "property": "surface energy and band edges", "of": {"face": "(1 0 -1 4)", "terminations": ["Al4O7 (out of Al4O8), with 2 Al at 1.02 Å beneath it as cut", "O (out of Al4O8), with ZnAl at 0.94 Å beneath it as cut"]}, "method": {"name": "r²SCAN on a slab", "program": "dft"}, "notes": ["The cut shares one plane's atoms unevenly between the two sides, and a face that ends in a whole plane can have very different values.", "The cut breaks 15.9 Al–O (1.78 to 2.01 Å) and 3.2 Zn–O (1.93 to 1.98 Å) bonds per nm², for the two new faces together.", "The slab's two sides differ, so its energy and stress are their means, and any pair of numbers is in the order of the terminations.", "The slab is bare and stoichiometric. A learned potential (PET-OMat) chose its cut.", "The remaining notes are on the crystal's structure and ground state.", "The gap in r²SCAN is typically 20 to 30% too narrow, by our tests."], "caution": "Some of these results are doubtful; see the notes after them.", "structure": {"cell": {"a": 5.656, "c": 27.116}, "sites": [["Zn", "3a", 0, 0, 0.0002], ["Al", "3a", 0, 0, 0.1185], ["Al", "3a", 0, 0, 0.3118], ["Al", "3a", 0, 0, 0.5001], ["Al", "3a", 0, 0, 0.6213], ["Al", "9b", 0.1615, 0.8385, 0.8895], ["Al", "9b", 0.1686, 0.8314, 0.3968], ["O", "3a", 0, 0, 0.1874], ["O", "3a", 0, 0, 0.4344], ["O", "3a", 0, 0, 0.6878], ["O", "3a", 0, 0, 0.9273], ["O", "9b", 0.1542, 0.8458, 0.2676], ["O", "9b", 0.165, 0.835, 0.7629], ["O", "9b", 0.166, 0.834, 0.5237], ["O", "9b", 0.1875, 0.8125, 0.0217]], "relaxed_in": "r²SCAN", "starting_structure": "a calculated one from the Materials Project", "slab": {"atoms": 135, "thickness_A": 19.9, "surface_cell": {"a": 5.66, "b": 11.15, "gamma": 90.0}}}, "values": {"mean_surface_energy_J_per_m2": null, "ionisation_energy_eV": null, "electron_affinity_eV": null}, "ground_state": {"method": "r²SCAN", "program": "dft", "energy_above_hull_meV_per_atom": 29, "magnetic_order": "none"}, "notes_on_the_results": {"notes": ["As cut, the slab has an electric field inside, from a polar cut or from charge that passes between its sides, and it wasn't relaxed. Another termination of this face needn't have one. Such a field tilts a slab's levels, and makes its energy depend on its thickness. So its figures are unreliable, and none is given as a value."], "on_the_method": {"known_error": "None applies, since it gives no value."}}, "run_times": {"this_property": ["The learned potential PET-OMat, first guess at the structure, which DFT may not use (27 atoms): 12 s on 4 vCPUs (AMD EPYC).", "The learned potential PET-OMat, screening and relaxations of candidate slabs, 8 runs: from 11 s (at most 128 atoms) to 6.5 min (at most 128 atoms, 9 faces) on 16 vCPUs, summing to 26 min.", "r²SCAN single point, 21 runs: from 14 s (27 atoms, 88 k-points) to 9.5 min (216 atoms, 30 k-points, cell with vacuum) on 16 vCPUs (AMD EPYC), summing to 61 min.", "r²SCAN single point, 5 runs (27 atoms): from 24 s (48 k-points) to 41 s (80 k-points) on 4 vCPUs (AMD EPYC), summing to 2.5 min.", "r²SCAN relaxation in a fixed cell, 2 runs (4 k-points, cell with vacuum): 39 s (108 atoms, 5 steps) and 1.7 min (162 atoms, 6 steps) on 16 vCPUs (AMD EPYC).", "r²SCAN single point with band energies (162 atoms, 9 k-points, bands at 14 k-points, cell with vacuum): 3.2 min on 16 vCPUs (AMD EPYC).", "r²SCAN single point with band energies, 2 runs (27 atoms, bands at 1 k-point): 14 s (25 k-points) and 16 s (32 k-points) on 4 vCPUs (AMD EPYC).", "HSE06 single point with band energies (27 atoms, 25 k-points, bands at 1 k-point): 23 s on 16 vCPUs (Intel Xeon).", "HSE06 single point (108 atoms, 4 k-points, cell with vacuum): 88 min on 16 vCPUs (AMD EPYC).", "Together these used 48 vCPU-hours.", "These runs were for 7 cuts of its faces together."]}}